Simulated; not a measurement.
{"formula": "ScCo4Sn6", "space_group": "I-42m", "property": "relaxed structure and formation energy", "method": {"name": "r²SCAN", "program": "dft", "known_error": "On magnetic metals in our tests, it missed measured formation enthalpies by 0.08 eV per atom and volumes by 2% on average. Its competing phases and elements may have used any of our builds. Put on one zero, their energies agreed within 0.13 meV per atom in nine of ten, but about one magnetic run in fifty ended in another state."}, "notes": ["A learned potential took the relaxation's first steps, and DFT finished it. No distortion of lower symmetry was looked for, except any that an order of spins or orbitals brings, so the crystal may be unstable against one.", "The values with spin–orbit coupling rest on a further run, with no atom moved and the spins started along c. All the others leave it out.", "The hull is built from a list of measured and predicted phases of these elements, in the same method. Most of those were relaxed by a learned potential and then loosely by DFT, which in a few left the potential's cell as it was.", "In our tests the cohesive energies of 22 transition metals missed by 0.4 eV per atom on average, and a compound carries its elements' errors in proportion.", "The states at the Fermi level are averaged over about 0.1 eV.", "A label such as Sn1 counts that element's sites, in the structure's order.", "The formation energy is relative to hcp Sc (ferromagnetic in r²SCAN, unlike the real metal; the moments lower that metal by about 40 meV per Sc atom), ferromagnetic fcc Co (lower in r²SCAN than its usual form) and grey Sn.", "Our list of phases has no other structure of this formula, so none was compared.", "r²SCAN puts the magnetic metals Cr, Fe and Co too low in energy beside many of their compounds, so one that has been made can seem unstable, most of all where that element is among its competing phases. In our tests, the formation energies of CoSb, Co₂P, Zr₂Co, HfCo₂, FeGe, FeSi and Cr₃Si lay about 0.1 to 0.2 eV per atom above measured ones, but those of Pt's alloys with Cr or Fe (CrPt₃, FePt, FePt₃ and Fe₃Pt) lay about as far below. r²SCAN puts grey tin, the reference for Sn, about 0.1 eV per atom too far below white tin, the metal (against the real difference in Mehl et al., arXiv:2010.07168). So a metal's formation energy can be about 0.1 eV too high for each Sn atom, as our fit to measured intermetallics also finds, with a wide scatter. That changes its energy above the hull only where elemental Sn is a competing phase."], "caution": "Some of these results are doubtful; see the notes after them.", "values": {"formation_energy_eV_per_atom": -0.076, "energy_above_hull_meV_per_atom": 56, "cohesive_energy_eV_per_atom": 3.94, "band_gap_eV": 0.0, "states_at_fermi_level_per_eV_per_atom": 0.42, "unenhanced_sommerfeld_coefficient_mJ_per_K2_per_mol_of_atoms": 0.98, "density_g_per_cm3": 8.16, "volume_Å3_per_atom": 18.38, "magnetic_order": "ferromagnetic", "kind_of_order_is_decided_in_this_method": true, "net_moment_μB_per_formula_unit": 1.42, "formation_energy_with_spin_orbit_eV_per_atom": -0.075, "band_gap_with_spin_orbit_eV": 0.0, "states_at_fermi_level_with_spin_orbit_per_eV_per_atom": 0.42, "dimensions_of_bonding": 3, "is_polar": false, "nearest_neighbours_Å": {"Co–Sn": 2.49, "Sc–Co": 3.08}, "neighbours": {"Sc": "4 Co at 3.08 Å and 12 Sn (4 at 3.11, 4 at 3.29 and 4 at 3.67 Å)", "Co": "6 Sn at 2.49 to 2.64 Å, 2 Co at 2.69 Å and 1 Sc at 3.08 Å", "Sn1": "4 Co at 2.52 Å, 4 Sn at 3.15 Å and 2 Sc at 3.29 Å", "Sn2": "4 Co (1 at 2.49, 2 at 2.62 and 1 at 2.64 Å), 2 Sc at 3.11 and 3.67 Å and 3 Sn (1 at 3.12 and 2 at 3.15 Å) [6 more Sn at 3.54 to 3.64 Å]"}, "lowest_mixture_of_other_formulas": [{"formula": "Sn", "share_of_atoms": 0.455}, {"formula": "ScCo2Sn", "space_group": "Fm-3m", "share_of_atoms": 0.364, "formation_energy_eV_per_atom": -0.364, "structure_is_from": "the Materials Project"}, {"formula": "Co", "share_of_atoms": 0.182}], "energy_above_that_mixture_meV_per_atom": 56}, "structure": {"cell": {"a": 6.589, "c": 9.313}, "sites": [["Sc", "2a", 0, 0, 0], ["Co", "8i", 0.177, 0.177, 0.4284], ["Sn", "4c", 0, 0.5, 0], ["Sn", "8i", 0.1675, 0.1675, 0.7115]], "relaxed_in": "r²SCAN", "before_relaxation": {"source": "a calculated one from the Open Quantum Materials Database", "space_group": "I-42m", "cell": {"a": 6.631, "c": 9.387}, "sites": [["Sc", "2a", 0, 0, 0], ["Co", "8i", 0.1765, 0.1765, 0.4291], ["Sn", "4c", 0, 0.5, 0], ["Sn", "8i", 0.1684, 0.1684, 0.7124]]}}, "notes_on_the_results": {"notes": ["The relaxed crystal is itself among the listed phases, one from OQMD.", "DFT often gives a metal weak moments that the real one lacks, so this one's may not be real."]}, "run_times": {"relaxation_and_ground_state": ["The learned potential PET-OMat, first guess at the structure, which DFT may not use (11 atoms): 14 s on 4 vCPUs (Intel Xeon).", "r²SCAN single point, 3 runs (11 atoms): from 21 s (6×6×6 k-mesh, light settings) to 37 s (6×6×6 k-mesh, spin-polarised, light settings) on 4 vCPUs (AMD EPYC), summing to 85 s.", "r²SCAN single point, 5 runs (spin-polarised): from 17 s (11 atoms, 432 k-points) to 50 s (22 atoms, 216 k-points) on 16 vCPUs (AMD EPYC), summing to 2.9 min.", "r²SCAN relaxation (11 atoms, 192 k-points, spin-polarised, 5 steps): 19 s on 16 vCPUs (AMD EPYC).", "r²SCAN single point (11 atoms, 6×6×6 k-mesh, spin-polarised, light settings): 4.7 min on 4 vCPUs (AMD EPYC).", "r²SCAN single point, 3 runs (spin-polarised, light settings): from 1.8 min (11 atoms, 6×6×6 k-mesh) to 3.2 min (22 atoms, 108 k-points) on 16 vCPUs (AMD EPYC), summing to 7.4 min.", "r²SCAN single point with band energies (11 atoms, 432 k-points, bands at 106 k-points, spin-polarised): 27 s on 16 vCPUs (AMD EPYC).", "r²SCAN single point with density of states (11 atoms, 5×5×5 k-mesh, 10×10×10 k-mesh for the density of states, spin-polarised): 24 s on 16 vCPUs (AMD EPYC).", "r²SCAN+SOC single point with density of states (11 atoms, 5×5×5 k-mesh, 10×10×10 k-mesh for the density of states): 58 s on 16 vCPUs (AMD EPYC).", "Together these used 3.7 vCPU-hours."]}}